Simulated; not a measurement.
{"formula": "Na4CuIn3O8", "space_group": "C2/m", "property": "orbital make-up of the electronic states", "method": {"name": "r²SCAN, with Löwdin's projections of the states", "program": "our DFT code", "known_error": "In our tests on 61 crystals, our DFT code and VASP agreed within 0.05 eV on a centre and 1 point on a share nine times in ten, but another choice of orbitals often changes a share by 10 to 60% of itself, and typically moves a centre by 0.1 eV, or by 0.3 for an early metal's d and 0.7 for a metal's p."}, "notes": ["Our DFT code projects the states on free atoms' orbitals, made orthogonal by Löwdin's method, and our own script averages over energy, so counts and shares are approximate.", "A shell's centre is the mean energy of the middle 80% of its filled states, over all its element's atoms, and its marks are the means around their 10% and 90% points. Its count includes its share of the bonds, so a formally empty shell has one too.", "What a shell has below the lowest energy that is counted, as in the 2s bands of N, O and F, is left out, so its count can be short.", "Energies are from the valence-band top, and states are counted down to −12 eV, or −17 for In 5s. A shell may have gaps between its marks, so its centre is a mean and needn't be a level. Weight in a distant band can pull a mark far out, and the centre too.", "The shares of the highest filled and the lowest empty state are means over any states that are degenerate with them. Those within 0.3 eV can differ, since a flatter band nearby can outweigh that state.", "The rest of the states lies in shells that aren't named, such as most elements' outer s, or in no orbital, as between the atoms. Most metals' empty p shells aren't projected on, so their neighbours' counts and shares take in part of that weight.", "These states are calculated without spin–orbit coupling, which would split In 5p.", "The remaining notes are on the crystal's structure and ground state.", "The gap of an oxide of Zn, Cd, In or tetravalent Sn in r²SCAN is often half the real one."], "structure": {"cell": {"a": 11.421, "b": 6.231, "c": 6.451, "beta": 122.49}, "sites": [["Na", "2a", 0, 0, 0], ["Na", "2b", 0, 0.5, 0], ["Na", "4e", 0.25, 0.25, 0], ["Cu", "2c", 0, 0, 0.5], ["In", "2d", 0, 0.5, 0.5], ["In", "4f", 0.25, 0.25, 0.5], ["O", "4i", 0.2706, 0, 0.2853], ["O", "4i", 0.2725, 0, 0.7433], ["O", "8j", 0.0143, 0.2185, 0.3093]], "relaxed_in": "r²SCAN", "starting_structure": "a calculated one from the Alexandria database"}, "values": {"filled_shells": {"Cu 3d": {"electrons_per_atom": 9.1, "centre_eV": -2.76, "lower_mark_eV": -4.8, "upper_mark_eV": -0.7}, "In 5s": {"electrons_per_atom": 0.6, "centre_eV": -4.66, "lower_mark_eV": -5.5, "upper_mark_eV": -3.0}, "In 5p": {"electrons_per_atom": 0.7, "centre_eV": -3.04, "lower_mark_eV": -4.5, "upper_mark_eV": -1.5}, "O 2p": {"electrons_per_atom": 5.0, "centre_eV": -2.12, "lower_mark_eV": -4.6, "upper_mark_eV": -0.6}}, "shares_within_0.3_eV_of_the_valence_band_top_percent": {"O 2p": 76, "Cu 3d": 20, "the rest": 4}, "shares_within_0.3_eV_of_the_conduction_band_bottom_percent": {"O 2p": 55, "Cu 3d": 37, "In 5p": 2, "the rest": 5}, "shares_of_the_highest_filled_state_percent": {"O 2p": 75, "Cu 3d": 23, "the rest": 3}, "shares_of_the_lowest_empty_state_percent": {"O 2p": 52, "Cu 3d": 37, "In 5p": 3, "the rest": 8}}, "ground_state": {"method": "r²SCAN", "program": "our DFT code", "energy_above_hull_meV_per_atom": 55, "magnetic_order": "none"}, "run_times": {"this_property": ["Our DFT code, r²SCAN single point with density of states (16 atoms, 6×6×6 k-mesh, 1,440-point k-mesh for the density of states): 47 s on 16 vCPUs (Intel Xeon)."]}}